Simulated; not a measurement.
{"formula": "Ba2Mg2As2O", "space_group": "C2/m", "property": "lattice thermal conductivity", "of": {"temperature_K": 300}, "method": {"name": "the phonons' Boltzmann equation with three-phonon, four-phonon and isotope scattering, and wave-like tunnelling between branches, on forces from r²SCAN", "program": "The DFT code, phono3py 4.13 and FourPhonon 1.3, with our own scripts for the force constants", "known_error": "In our test of r²SCAN near 300 K on 44 crystals that are bonded in three dimensions, it lay typically 13% above single crystals' measured values and 50% above polycrystals', and one in ten was off by a factor of 2."}, "notes": ["The crystal is taken as perfectly ordered, and any mixing of its elements on one kind of site, as in a solid solution, would usually lower the conductivity, and greatly if their masses differ widely.", "The conductivity is a mean over directions, for the perfect lattice as it is at 0 K, whether or not that survives to this temperature.", "The force constants were fitted to the forces in 206 randomly displaced supercells, with Born charges found by perturbation theory with r²SCAN.", "The strongest bonds set the cubic forces' share, which says little of a loosely held atom.", "The carriers' medians are weighted by the heat that each mode carries, and that of the free path needn't be the product of the other two. These medians follow whichever modes still carry the heat, so more scattering can raise them.", "Branches are counted from the lowest at each wavevector.", "The phonons' mesh has 1,530 wavevectors, and a listed mode's share of the heat is that of all its equivalent wavevectors together. The modes nearest Γ also stand for the longer waves that the mesh misses, so their shares, and those of the lowest frequencies, depend on the mesh. The four-phonon rates are sampled at random, so the lifetime and share of a mode that is scattered mostly that way can be far off.", "Tunnelling between branches is in the conductivity, and is left out of the shares of the heat and of the medians.", "Wavevectors q are in the reciprocal axes of the conventional cell.", "The remaining notes are on the crystal's structure and ground state.", "The gap in r²SCAN is typically 20 to 30% too narrow, by our tests."], "values": {"conductivity_W_per_m_K": 2.0, "conductivity_by_axis_W_per_m_K": {"a": 2.4, "b": 1.9, "c": 2.0}, "principal_conductivities_W_per_m_K": [1.7, 1.9, 2.4], "isotopically_pure_conductivity_W_per_m_K": 2.0, "conductivity_in_100_nm_grains_W_per_m_K": 1.4, "conductivity_by_axis_within_one_100_nm_grain_W_per_m_K": {"a": 1.7, "b": 1.5, "c": 1.3}, "frequency_below_which_heat_is_carried_in_100_nm_grains_cm-1": {"50%": 54, "90%": 160}, "percent_of_heat_by_the_lowest_three_branches_in_100_nm_grains": 57, "lattice_thermal_diffusivity_mm2_per_s": 1.3, "isochoric_heat_capacity_MJ_per_m3_K": 1.57, "heat_carriers": {"median_free_path_nm": 28, "median_speed_km_per_s": 2.4, "median_lifetime_ps": 10, "percent_of_heat_capacity_that_carries_half_the_heat": 0.64}, "frequency_below_which_heat_is_carried_cm-1": {"50%": 42, "90%": 136}, "percent_of_heat_by_frequency_cm-1": {"0 to 50": 60, "50 to 100": 23, "100 to 150": 9, "150 to 200": 2, "200 to 250": 1, "250 to 300": 2, "over 300": 3}, "percent_of_heat_by_branch": {"1": 19, "2": 29, "3": 22, "4": 7, "5": 3, "6": 2, "7 to 21": 18}, "modes_that_carry_the_most_heat": [{"branch": 2, "at": "q = (0, 0, 1/9)", "equivalent_wavevectors": 2, "frequency_cm-1": 16, "speed_km_per_s": 2.8, "lifetime_ps": 180, "percent_of_heat": 4.5}, {"branch": 3, "at": "q = (1/5, 0, −1/9)", "equivalent_wavevectors": 2, "frequency_cm-1": 29, "speed_km_per_s": 4.8, "lifetime_ps": 39, "percent_of_heat": 3.0}, {"branch": 3, "at": "q = (1/5, 0, 0)", "equivalent_wavevectors": 2, "frequency_cm-1": 31, "speed_km_per_s": 4.7, "lifetime_ps": 38, "percent_of_heat": 2.8}, {"branch": 3, "at": "q = (0, 1/17, 0)", "equivalent_wavevectors": 2, "frequency_cm-1": 21, "speed_km_per_s": 4.6, "lifetime_ps": 45, "percent_of_heat": 2.4}, {"branch": 2, "at": "q = (0, 1/17, 1/9)", "equivalent_wavevectors": 4, "frequency_cm-1": 20, "speed_km_per_s": 2.8, "lifetime_ps": 56, "percent_of_heat": 2.3}, {"branch": 3, "at": "q = (1/5, 1/17, −1/9)", "equivalent_wavevectors": 4, "frequency_cm-1": 33, "speed_km_per_s": 4.4, "lifetime_ps": 23, "percent_of_heat": 2.3}, {"branch": 2, "at": "q = (1/5, 1/17, −1/9)", "equivalent_wavevectors": 4, "frequency_cm-1": 23, "speed_km_per_s": 3.1, "lifetime_ps": 41, "percent_of_heat": 2.1}, {"branch": 1, "at": "q = (0, 1/17, 1/9)", "equivalent_wavevectors": 4, "frequency_cm-1": 16, "speed_km_per_s": 2.2, "lifetime_ps": 83, "percent_of_heat": 2.1}], "heat_capacity_weighted_anharmonic_linewidth_percent_of_frequency": 3.1, "that_linewidth_without_four_phonon_scattering_percent": 1.8, "cubic_forces_at_classical_thermal_displacements_percent_of_harmonic": 18, "four_phonon_percent_of_heat_carrying_phonons_scattering": 18, "tunnelling_percent_of_conductivity": 6}, "structure": {"cell": {"a": 12.26, "b": 4.296, "c": 7.592, "beta": 122.08}, "sites": [["Ba", "4i", 0.4502, 0, 0.698], ["Mg", "4i", 0.181, 0, 0.0736], ["As", "4i", 0.189, 0, 0.723], ["O", "2a", 0, 0, 0]], "relaxed_in": "r²SCAN", "starting_structure": "a calculated one from the Open Quantum Materials Database"}, "ground_state": {"method": "r²SCAN", "program": "dft", "energy_above_hull_meV_per_atom": 56, "magnetic_order": "none"}, "notes_on_the_results": {"notes": ["The direction of the lowest principal value lies 8° from the normal to a and b.", "The conductivity would be 31% higher without four-phonon scattering, and unchanged in the relaxation-time approximation.", "Our own correction for the longest sound waves, which phono3py's mesh samples poorly, gives 13% of the conductivity.", "The grains' walls are taken to scatter every phonon. The conductivity in grains includes 0.12 W/(m K) of tunnelling, which was calculated again with the walls' scattering added to the modes' widths. The values by axis within one grain include tunnelling.", "Tunnelling isn't calculated again for the mean values without four-phonon scattering and with one isotope of each element, but is held at 0.12 W/(m K).", "By the fitted force constants, the lowest optical mode at Γ is 55 cm⁻¹, moving the atoms mostly along b, with 100% of its kinetic energy on Ba; and the lowest mode of the waves that double the cell, at q = (0, 0, 1/2), is 42 cm⁻¹, moving the atoms mostly along b, with 82% of its kinetic energy on Ba and 12% on As. A mode can be low because its atoms are heavy, so these shares needn't show which atom is held most loosely.", "A separate calculation of its harmonic spectrum, by frozen waves, found no imaginary mode at its own wavevectors."]}, "run_times": {"this_property": ["Drawing of randomly displaced supercells: 1 s on 4 vCPUs (AMD EPYC).", "r²SCAN single point, 180 runs: from 13 s (21 atoms, 12 k-points) to 30 s (35 atoms, 2×2×2 k-mesh) on 4 vCPUs (AMD EPYC), summing to 64 min.", "r²SCAN single point, 30 runs: from 8 s (35 atoms, 12 k-points) to 18 s (35 atoms, 18 k-points) on 16 vCPUs (AMD EPYC), summing to 5.2 min.", "r²SCAN DFPT permittivity and Born charges with their ground state (7 atoms, 108 k-points, further k-points of its own for the field's response): 37 s on 16 vCPUs (AMD EPYC).", "phono3py and FourPhonon, phonon Boltzmann transport with three-phonon scattering and randomly sampled four-phonon processes, after a fit of force constants to given forces (7 atoms, 1,530 three-phonon q-points): 6.1 min on 16 vCPUs (AMD EPYC).", "Together these used 7.4 vCPU-hours."]}}